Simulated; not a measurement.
{"formula": "Fe3ZnSb12", "space_group": "R-3", "property": "magnetic ground state among collinear orders", "method": {"name": "r²SCAN", "program": "dft", "known_error": "On metals of V to Ni other than oxides and halides in our tests, it told rightly whether a magnet has a net moment or is an antiferromagnet in 82 of 96, made strong magnets' net moments 14% too large on average, and gave moments to 13 of 22 that have no magnetic order. Its competing phases and elements may have used any of our builds. Put on one zero, their energies agreed within 0.13 meV per atom in nine of ten, but about one magnetic run in fifty ended in another state."}, "notes": ["The moments are spins alone, and a site's is that within a sphere whose radius is about 0.4 of its atom's shortest bond.", "The values with spin–orbit coupling rest on a further run, with no atom moved and the spins started along c. All the others leave it out.", "r²SCAN puts the magnetic metals Cr, Fe and Co too low in energy beside many of their compounds, so one that has been made can seem unstable, most of all where that element is among its competing phases.", "Plain r²SCAN's moments in the antiferromagnetic metals that we tested were about right where the measured ones are large, but 1 to 2 μB too high where those are about 2 μB or less. Plain r²SCAN also gives moments, small or large, to many metals that have no magnetic order."], "caution": "Some of these results are doubtful; see the notes after them.", "values": {"magnetic_order": "antiferromagnetic", "kind_of_order_is_decided_in_this_method": true, "net_moment_μB_per_formula_unit": 0.0, "site_moments_μB": {"Fe": [1.68, -1.68]}, "with_spin_orbit": {"sizes_of_spin_moments_μB": {"Fe": 1.66}}, "without_it_on_the_same_k_points": {"sizes_of_spin_moments_μB": {"Fe": 1.65}}, "list_of_orders": [{"order": "the ground state's order (spins opposed in all of the Fe–Fe pairs at 4.65 Å and none at 6.57 Å)", "energy_meV_per_magnetic_atom": -55}, {"order": "spins opposed in 1/3 of the Fe–Fe pairs at 4.65 Å and 2/3 at 6.57 Å", "energy_meV_per_magnetic_atom": -27}, {"order": "spins opposed in 2/3 of the Fe–Fe pairs at 4.65 Å and 2/3 at 6.57 Å", "energy_meV_per_magnetic_atom": -26}, {"order": "spins opposed in 1/3 of the Fe–Fe pairs at 4.65 Å and half at 6.57 Å", "energy_meV_per_magnetic_atom": -21}, {"order": "parallel spins", "energy_meV_per_magnetic_atom": 0}]}, "structure": {"cell": {"a": 13.139, "c": 8.063}, "sites": [["Fe", "9d", 0.5, 0, 0.5], ["Zn", "3b", 0, 0, 0.5], ["Sb", "18f", 0.0084, 0.1829, 0.3236], ["Sb", "18f", 0.0596, 0.7837, 0.1166]], "relaxed_in": "r²SCAN", "starting_structure": "a calculated one, made by putting other elements into a structure from the Materials Project or the Crystallography Open Database and relaxing it with the learned potential PET-OMat"}, "ground_state": {"method": "r²SCAN", "program": "dft", "energy_above_hull_meV_per_atom": 85}, "notes_on_the_results": {"notes": ["By their coarse meshes of k-points, the list's energies can be several meV off.", "Spins are opposed in all of the Fe–Fe pairs at 4.65 Å and in none at 6.57 Å. The spins form alternating (001) layers, 2.7 Å apart.", "This is the lowest state found from 14 collinear starts. The list's distances and energies, per Fe, are from rougher runs with fewer k-points, on one structure close to the final one. With the two compared states relaxed and with the full k-points, this state lies 24 meV per Fe below the state without moments."]}}